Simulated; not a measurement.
{"formula": "Zr2IrAs", "space_group": "P2_1/m", "property": "relaxed structure and formation energy", "method": {"name": "r²SCAN", "program": "dft", "known_error": "On compounds other than oxides and halides in our tests, it missed measured formation enthalpies by 0.06 eV per atom and volumes by 1.6% on average. Its competing phases and elements may have used any of our builds. Put on one zero, their energies agreed within 0.13 meV per atom in nine of ten, but about one magnetic run in fifty ended in another state."}, "notes": ["A learned potential took the relaxation's first steps, and DFT finished it. No distortion of lower symmetry was looked for, except any that an order of spins or orbitals brings, so the crystal may be unstable against one.", "The values with spin–orbit coupling rest on a further run, with no atom moved. All the others leave it out.", "The hull is built from a list of measured and predicted phases of these elements, in the same method. Most of those were relaxed by a learned potential and then loosely by DFT, which in a few left the potential's cell as it was.", "In our tests the cohesive energies of 22 transition metals missed by 0.4 eV per atom on average, and a compound carries its elements' errors in proportion.", "The states at the Fermi level are averaged over about 0.1 eV.", "A label such as Zr1 counts that element's sites, in the structure's order.", "The formation energy is relative to ω-Zr (lower in r²SCAN than its usual form), fcc Ir and black As (not its usual form).", "Our list of phases has no other structure of this formula, so none was compared."], "structure": {"cell": {"a": 5.413, "b": 3.895, "c": 7.704, "beta": 109.44}, "sites": [["Zr", "2e", 0.1934, 0.25, 0.4164], ["Zr", "2e", 0.7344, 0.25, 0.939], ["Ir", "2e", 0.1242, 0.25, 0.7938], ["As", "2e", 0.617, 0.25, 0.2968]], "relaxed_in": "r²SCAN", "before_relaxation": {"source": "a calculated one from the Alexandria database", "space_group": "P2_1/m", "cell": {"a": 5.44, "b": 3.929, "c": 7.702, "beta": 109.97}, "sites": [["Zr", "2e", 0.1965, 0.25, 0.4178], ["Zr", "2e", 0.7336, 0.25, 0.9369], ["Ir", "2e", 0.1279, 0.25, 0.7956], ["As", "2e", 0.6183, 0.25, 0.2977]]}}, "values": {"formation_energy_eV_per_atom": -1.097, "energy_above_hull_meV_per_atom": 55, "cohesive_energy_eV_per_atom": 6.44, "band_gap_eV": 0.0, "states_at_fermi_level_per_eV_per_atom": 0.57, "unenhanced_sommerfeld_coefficient_mJ_per_K2_per_mol_of_atoms": 1.35, "density_g_per_cm3": 9.75, "volume_Å3_per_atom": 19.15, "magnetic_order": "none", "formation_energy_with_spin_orbit_eV_per_atom": -1.096, "band_gap_with_spin_orbit_eV": 0.0, "states_at_fermi_level_with_spin_orbit_per_eV_per_atom": 0.56, "dimensions_of_bonding": 3, "is_polar": false, "nearest_neighbours_Å": {"Ir–As": 2.63, "Zr–Ir": 2.7, "Zr–As": 2.74}, "neighbours": {"Zr1": "4 As (1 at 2.74, 2 at 2.87 and 1 at 2.94 Å), 3 Ir (2 at 2.74 and 1 at 3.05 Å) and 7 Zr (2 at 3.41, 2 at 3.49 and 3 at 3.69 Å)", "Zr2": "4 Ir (1 at 2.70, 2 at 2.75 and 1 at 3.11 Å), 3 As (2 at 2.90 and 1 at 3.03 Å) and 7 Zr at 3.34 to 3.69 Å", "Ir": "2 As at 2.63 Å and 7 Zr at 2.70 to 3.11 Å", "As": "2 Ir at 2.63 Å and 7 Zr at 2.74 to 3.03 Å"}, "shortest_distances_of_other_pairs_Å": {"Ir–Ir": 3.9}, "lowest_mixture_of_other_formulas": [{"formula": "ZrAs", "space_group": "P6_3/mmc", "share_of_atoms": 0.5, "formation_energy_eV_per_atom": -1.332, "structure_is_from": "the Materials Project"}, {"formula": "ZrIr", "space_group": "Cmcm", "share_of_atoms": 0.5, "formation_energy_eV_per_atom": -0.972, "structure_is_from": "the Materials Project"}], "energy_above_that_mixture_meV_per_atom": 55}, "notes_on_the_results": {"notes": ["Through its 4 As, Zr1 shares edges with 5 Zr, and corners with 14 Zr (Zr–As–Zr 76 to 159°). Through its 3 As, Zr2 shares edges with 3 Zr, and corners with 12 Zr (Zr–As–Zr 76 to 159°). That count leaves out Ir.", "No lower state came from starting with parallel or opposed spins."]}, "run_times": {"relaxation_and_ground_state": ["The learned potential PET-MAD, first guess at the structure, which DFT may not use (8 atoms): 12 s on 4 vCPUs (AMD EPYC).", "r²SCAN single point, 8 runs (8 atoms): from 12 s (240 k-points, light settings) to 31 s (240 k-points, spin-polarised, light settings) on 4 vCPUs (AMD EPYC), summing to 2.5 min.", "r²SCAN single point, 5 runs: from 11 s (8 atoms, 616 k-points) to 26 s (16 atoms, 120 k-points, spin-polarised, light settings) on 16 vCPUs (AMD EPYC), summing to 96 s.", "r²SCAN relaxation (8 atoms, 240 k-points, 6 steps): 13 s on 16 vCPUs (AMD EPYC).", "r²SCAN single point with band energies (8 atoms, 288 k-points, bands at 416 k-points): 13 s on 16 vCPUs (AMD EPYC).", "r²SCAN single point with density of states (8 atoms, 150 k-points, 1,200-point k-mesh for the density of states): 10 s on 16 vCPUs (AMD EPYC).", "r²SCAN+SOC single point with density of states (8 atoms, 150 k-points, 1,200-point k-mesh for the density of states): 37 s on 16 vCPUs (AMD EPYC).", "Together these used 56 vCPU-minutes."]}}